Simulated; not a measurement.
{"formula": "Ag2MnF5", "space_group": "C2/c", "property": "infrared spectrum", "method": {"name": "r²SCAN+U (U = 1.7 eV on Mn), from the harmonic vibrations at Γ and the Born charges, with those charges from Berry phases, and with the electronic permittivity in HSE06", "program": "dft", "known_error": "In our tests of r²SCAN on 200 measured infrared and Raman lines of 41 crystals, half of the frequencies were within 1.6% and nine in ten within 7%, soft ones worst, but no intensity was compared with a measurement; none of those tests was on a magnet."}, "notes": ["In our tests HSE06's electronic permittivity was 5% below the measured one in MnO, and 7 to 25% below PBEsol+U's in four oxides.", "By symmetry, the optical modes are 10Ag + 11Bg, seen in Raman spectra alone; and 12Au + 12Bu, seen in infrared spectra alone.", "Only a few kinds of bond are examined in naming a mode's motion, so it may also stretch others.", "The lines are at their harmonic, transverse frequencies. Stability away from Γ wasn't calculated. Intensities are areas, averaged over directions and for a mole of the formula as it's written. A relative one has the largest as 100, and is null where symmetry forbids the line. Brackets give the direction of the field that is absorbed. Only the main shares of the kinetic energy are given.", "The remaining notes are on the crystal's structure and ground state.", "In our tests on five chlorides and bromides, the gap in r²SCAN with a U was up to 1.5 eV too narrow. We have tested no fluoride, whose gap may be several eV too narrow.", "r²SCAN+U can choose the wrong magnetic order, or give one to a crystal that really has none."], "caution": "Some of these results are doubtful; see the notes after them.", "values": {"infrared_active_lines": 24, "strongest_line_cm-1": 523, "its_intensity_km_per_mol": 326, "total_intensity_km_per_mol": 1780, "highest_polar_longitudinal_frequency_cm-1": 619, "lines": [{"frequency_cm-1": 52, "symmetry": "Ag", "relative_intensity": null, "raman_active": true, "kinetic_energy": "Ag 76%, F 24%"}, {"frequency_cm-1": 57, "symmetry": "Bg", "relative_intensity": null, "raman_active": true, "kinetic_energy": "F 59%, Ag 41%"}, {"frequency_cm-1": 62, "symmetry": "Bg", "relative_intensity": null, "raman_active": true, "kinetic_energy": "Ag 76%, F 24%"}, {"frequency_cm-1": 69, "symmetry": "Au (∥ b)", "relative_intensity": 0, "raman_active": false, "kinetic_energy": "Ag 64%, F 22%"}, {"frequency_cm-1": 78, "symmetry": "Ag", "relative_intensity": null, "raman_active": true, "kinetic_energy": "Ag 89%"}, {"frequency_cm-1": 78, "symmetry": "Bu (⊥ b)", "relative_intensity": 0, "raman_active": false, "kinetic_energy": "Ag 91%"}, {"frequency_cm-1": 83, "symmetry": "Au (∥ b)", "relative_intensity": 0, "raman_active": false, "kinetic_energy": "Ag 93%"}, {"frequency_cm-1": 85, "symmetry": "Bu (⊥ b)", "relative_intensity": 8, "raman_active": false, "kinetic_energy": "F 54%, Mn 25%, Ag 22%"}, {"frequency_cm-1": 94, "symmetry": "Ag", "relative_intensity": null, "raman_active": true, "kinetic_energy": "Ag 61%, F 39%"}, {"frequency_cm-1": 95, "symmetry": "Bg", "relative_intensity": null, "raman_active": true, "kinetic_energy": "Ag 54%, F 46%"}, {"frequency_cm-1": 102, "symmetry": "Bu (⊥ b)", "relative_intensity": 26, "raman_active": false, "kinetic_energy": "F 45%, Ag 39%, Mn 16%"}, {"frequency_cm-1": 103, "symmetry": "Ag", "relative_intensity": null, "raman_active": true, "kinetic_energy": "F 53%, Ag 47%"}, {"frequency_cm-1": 104, "symmetry": "Bg", "relative_intensity": null, "raman_active": true, "kinetic_energy": "Ag 94%"}, {"frequency_cm-1": 127, "symmetry": "Au (∥ b)", "relative_intensity": 8, "raman_active": false, "kinetic_energy": "F 47%, Ag 40%"}, {"frequency_cm-1": 129, "symmetry": "Ag", "relative_intensity": null, "raman_active": true, "kinetic_energy": "F 83%, Ag 17%"}, {"frequency_cm-1": 130, "symmetry": "Bg", "relative_intensity": null, "raman_active": true, "kinetic_energy": "F 68%, Ag 32%"}, {"frequency_cm-1": 131, "symmetry": "Bu (⊥ b)", "relative_intensity": 6, "raman_active": false, "kinetic_energy": "Mn 40%, F 37%, Ag 22%"}, {"frequency_cm-1": 141, "symmetry": "Au (∥ b)", "relative_intensity": 21, "raman_active": false, "kinetic_energy": "F 45%, Ag 29%, Mn 25%"}, {"frequency_cm-1": 152, "symmetry": "Bg", "relative_intensity": null, "raman_active": true, "kinetic_energy": "F 98%"}, {"frequency_cm-1": 165, "symmetry": "Au (∥ b)", "relative_intensity": 0, "raman_active": false, "kinetic_energy": "F 93%"}, {"frequency_cm-1": 170, "symmetry": "Bu (⊥ b)", "relative_intensity": 1, "raman_active": false, "kinetic_energy": "F 90%"}, {"frequency_cm-1": 189, "symmetry": "Ag", "relative_intensity": null, "raman_active": true, "kinetic_energy": "F 94%"}, {"frequency_cm-1": 198, "symmetry": "Au (∥ b)", "relative_intensity": 4, "raman_active": false, "kinetic_energy": "F 65%, Mn 31%"}, {"frequency_cm-1": 206, "symmetry": "Bu (⊥ b)", "relative_intensity": 2, "raman_active": false, "kinetic_energy": "F 95%"}, {"frequency_cm-1": 208, "symmetry": "Au (∥ b)", "relative_intensity": 2, "raman_active": false, "kinetic_energy": "F 84%"}, {"frequency_cm-1": 240, "symmetry": "Bg", "relative_intensity": null, "raman_active": true, "kinetic_energy": "F 100%"}, {"frequency_cm-1": 243, "symmetry": "Bu (⊥ b)", "relative_intensity": 82, "raman_active": false, "kinetic_energy": "F 52%, Mn 47%"}, {"frequency_cm-1": 249, "symmetry": "Ag", "relative_intensity": null, "raman_active": true, "kinetic_energy": "F 97%"}, {"frequency_cm-1": 257, "symmetry": "Bu (⊥ b)", "relative_intensity": 2, "raman_active": false, "kinetic_energy": "F 84%"}, {"frequency_cm-1": 263, "symmetry": "Au (∥ b)", "relative_intensity": 15, "raman_active": false, "kinetic_energy": "F 85%"}, {"frequency_cm-1": 285, "symmetry": "Bg", "relative_intensity": null, "raman_active": true, "kinetic_energy": "F 99%"}, {"frequency_cm-1": 286, "symmetry": "Au (∥ b)", "relative_intensity": 0, "raman_active": false, "kinetic_energy": "F 78%, Mn 21%"}, {"frequency_cm-1": 289, "symmetry": "Ag", "relative_intensity": null, "raman_active": true, "kinetic_energy": "F 99%"}, {"frequency_cm-1": 298, "symmetry": "Bu (⊥ b)", "relative_intensity": 24, "raman_active": false, "kinetic_energy": "F 78%, Mn 22%"}, {"frequency_cm-1": 322, "symmetry": "Bg", "relative_intensity": null, "raman_active": true, "kinetic_energy": "F 100%", "motion": "stretches Mn–F"}, {"frequency_cm-1": 331, "symmetry": "Ag", "relative_intensity": null, "raman_active": true, "kinetic_energy": "F 100%", "motion": "stretches Mn–F"}, {"frequency_cm-1": 333, "symmetry": "Au (∥ b)", "relative_intensity": 13, "raman_active": false, "kinetic_energy": "Mn 61%, F 37%"}, {"frequency_cm-1": 391, "symmetry": "Bu (⊥ b)", "relative_intensity": 50, "raman_active": false, "kinetic_energy": "F 89%", "motion": "stretches Mn–F"}, {"frequency_cm-1": 407, "symmetry": "Bg", "relative_intensity": null, "raman_active": true, "kinetic_energy": "F 100%", "motion": "stretches Mn–F"}, {"frequency_cm-1": 512, "symmetry": "Bu (⊥ b)", "relative_intensity": 48, "raman_active": false, "kinetic_energy": "F 57%, Mn 43%", "motion": "stretches Mn–F"}, {"frequency_cm-1": 514, "symmetry": "Ag", "relative_intensity": null, "raman_active": true, "kinetic_energy": "F 100%", "motion": "stretches Mn–F"}, {"frequency_cm-1": 522, "symmetry": "Bg", "relative_intensity": null, "raman_active": true, "kinetic_energy": "F 100%", "motion": "stretches Mn–F"}, {"frequency_cm-1": 523, "symmetry": "Au (∥ b)", "relative_intensity": 100, "raman_active": false, "kinetic_energy": "F 58%, Mn 42%", "motion": "stretches Mn–F"}, {"frequency_cm-1": 561, "symmetry": "Bu (⊥ b)", "relative_intensity": 80, "raman_active": false, "kinetic_energy": "F 57%, Mn 43%", "motion": "stretches Mn–F"}, {"frequency_cm-1": 566, "symmetry": "Au (∥ b)", "relative_intensity": 51, "raman_active": false, "kinetic_energy": "F 57%, Mn 43%", "motion": "stretches Mn–F"}]}, "structure": {"cell": {"a": 10.846, "b": 5.484, "c": 8.093, "beta": 112.79}, "sites": [["Ag", "8f", 0.1464, 0.4723, 0.325], ["Mn", "4a", 0, 0, 0], ["F", "4e", 0, 0.1036, 0.25], ["F", "8f", 0.1299, 0.2356, 0.0354], ["F", "8f", 0.1363, 0.2346, 0.5995]], "relaxed_in": "r²SCAN+U (U = 1.7 eV on Mn)", "starting_structure": "a calculated one from the Open Quantum Materials Database"}, "ground_state": {"method": "r²SCAN+U", "program": "dft", "energy_above_hull_meV_per_atom": 0, "magnetic_order": "antiferromagnetic"}, "notes_on_the_results": {"notes": ["The second strongest line, at 243 cm⁻¹, is 82% as strong as the strongest, so a small error could make them change places.", "The Born charges, as means over directions and each element's atoms, are 1.39 for Ag, 3.05 for Mn and −1.17 for F. A line's dipole needn't follow from the mean Born charges, since their principal values run from −1.79 to −0.72 for F."]}, "run_times": {"this_property": ["r²SCAN+U finite-difference Γ-point phonons with their ground state (16 atoms, 72 k-points, spin-polarised): 6.8 min on 16 vCPUs (AMD EPYC).", "r²SCAN+U single point with Berry-phase polarisation, 25 runs (16 atoms, 144 k-points, spin-polarised): 19 to 41 s each on 16 vCPUs (AMD EPYC), summing to 14 min.", "HSE06 single point (16 atoms, 30 k-points, spin-polarised): 3.4 min on 16 vCPUs (AMD EPYC).", "HSE06 DFPT permittivity and Born charges with their ground state (16 atoms, 30 k-points, further k-points of its own for the field's response, spin-polarised): 6.1 min on 32 vCPUs (AMD EPYC).", "Together these used 9.8 vCPU-hours."]}}